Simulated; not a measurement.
{"fragment": "CH3", "formula": "CH3", "face": "IrSi(011)", "about": "Part of a network of reactions for the thermal atomic layer deposition of IrSi on itself. The slab was cut from the crystal at rev-vdW-DF2's lattice (a = 5.556, b = 3.295, c = 6.265 Å), and is 7.4 Å thick, with its lowest 50% of atoms held and Si outermost. In rev-vdW-DF2 it had the lowest surface energy, by only 1 to 3%, of 38 endings of 9 low-index faces that aren't polar, each in its smallest cell, at chemical potentials midway between those of the film's equilibria with its two neighbouring solids. In rev-vdW-DF2's tests of this slab with Cl, CO and an adatom, a finer k-mesh than the energies' moved an energy of adsorption by up to 0.03 eV (1.6%), and more held layers by 0.07 eV (4.1%), where the percentages are of those energies' mean size.", "method": "Plane-wave PAW DFT. rev-vdW-DF2 made the structures and vibrations, from starts that learned potentials proposed, and r²SCAN+rVV10, optB88-vdW and RPBE are single points on those structures. optB88-vdW is close kin to rev-vdW-DF2, so their agreement shows little, and RPBE has no dispersion, so it binds large fragments too weakly. A star marks what is adsorbed. Each fragment is alone in its cell on a clean face, where a film that grows is crowded and rough. Energies are electronic, with no zero-point energy unless they say so. The slab is Ir48Si48, with its lowest 48 atoms held, in a cell of 1.57 nm² by 22.5 Å, with a dipole correction. Its k-mesh is 2×2 shifted for structures and 2×2 shifted for energies, which are extrapolated from a Gaussian smearing of 0.2 eV. Each energy had a search for lower electronic states. rev-vdW-DF2's also tested for a magnet, and the other methods have spin only where it found one. Free molecules and solids were relaxed in rev-vdW-DF2 too, in cells and meshes of their own, and each method has one cutoff for them and the slab. Atoms count as bonded within 1.22 times the sum of their covalent radii plus 0.1 Å, and hollows of different stacking aren't told apart. Wavenumbers are with the slab held still, so by the reduced mass the stretch of a bond to one of its atoms is too low, by up to about half where that atom is much the lighter.", "search": "The learned potential PET-MAD relaxed 32 starts, which were made by docking it at random sites. It then tried 16 changes to the lowest. Another learned potential relaxed 96 more starts. DFT relaxed 2 of the proposed structures.", "known_errors": ["Against 9 binding energies of H, O and small molecules on Ru, Rh and Ir, derived from measurements, the mean absolute error was 0.33 eV (29% of the mean size) in rev-vdW-DF2, 0.49 (43%) in r²SCAN+rVV10, 0.33 (29%) in optB88-vdW and 0.29 (25%) in RPBE. In rev-vdW-DF2, all of them were too strong. RPBE's error is mostly that of NH₃ and two alkanes, which it binds too weakly or not at all. In rev-vdW-DF2, 7 differences between them of over 0.2 eV (0.61 on average) were 25% off, and 100% had the right sign. So rev-vdW-DF2 missed our pass mark (0.2 eV and 25%, with differences under 50% off and 85% right in sign). Trends between faces are barely tested. No measured case had a halogen, a precursor or a large ligand, or was on Mo or a compound.", "A random 75 early fragments were searched again, about three times as hard and from another seed. In rev-vdW-DF2 that found a state over 0.1 eV lower (3% of a mean formation energy) in 6 of them, by at most 0.8 eV. The larger ones among them had had about 50 to 65 starts on PET-MAD, where later ones have 112."], "adsorption_energy_eV": {"reaction": "CH3(g) → CH3*", "unpaired_electrons_in_the_gas": 1, "rev-vdW-DF2": -2.7, "r²SCAN+rVV10": -2.71, "optB88-vdW": -2.66, "RPBE": -2.3, "range": "0.41 eV, 16% of their mean size (0.05 eV without RPBE)", "signs": "agree"}, "formation_energy_eV": {"reaction": "CH4(g) → CH3* + 0.5 H2(g)", "rev-vdW-DF2": -0.24, "r²SCAN+rVV10": -0.37, "optB88-vdW": -0.25, "RPBE": 0.07, "range": "0.44 eV, 189% of their mean size (0.13 eV without RPBE)", "signs": "differ, but only by RPBE's"}, "desorption": {"about": "Whole, by detailed balance with an ideal gas, assuming that every collision sticks with no barrier, on 15 sites a nm². It may react sooner. The adsorbate's atoms vibrate harmonically on a rigid slab, with imaginary modes and those under 50 cm⁻¹ raised to that, which understates the entropy of what is loosely bound.", "°C": [200, 300, 400], "rev-vdW-DF2_zero_point_change_on_adsorbing_eV": 0.16, "free_energy_of_adsorption_at_10_Pa_eV": {"rev-vdW-DF2": [-1.47, -1.24, -1.01], "r²SCAN+rVV10": [-1.48, -1.24, -1.01], "optB88-vdW": [-1.42, -1.19, -0.96], "RPBE": [-1.07, -0.84, -0.6]}, "log10_rate_constant_per_s": {"rev-vdW-DF2": [-11.3, -6.6, -3.3], "r²SCAN+rVV10": [-11.4, -6.7, -3.3], "optB88-vdW": [-10.8, -6.2, -2.9], "RPBE": [-7.1, -3.1, -0.3], "range": [4.3, 3.6, 3.0], "range_without_RPBE": [0.6, 0.5, 0.4]}}, "in_rev-vdW-DF2": {"bonded": "C to 1 Si", "bonds_to_the_slab_Å": {"C1–Si(s)": [1.89]}, "own_bonds_Å": {"C1–H2": 1.1, "C1–H3": 1.1, "C1–H4": 1.1}, "bader_charge_e": -0.63, "bader_charges_e": {"C1": -0.7, "H2": 0.03, "H3": 0.02, "H4": 0.02}, "work_function_eV": {"clean": 4.95, "with_it": 4.87}, "largest_move_of_a_slab_atom_Å": 0.24, "wavenumbers_cm-1": "97 113 144 540 717 742 1211 1387 1392 2931 3014 3020", "structure_Å": "C1 0.00 0.00 2.10; H2 0.98 -0.46 2.32; H3 -0.79 -0.61 2.56; H4 -0.02 1.01 2.54; Si(s) -0.25 0.10 0.23"}, "run_times": ["a search for a fragment's poses with the learned potential PET-MAD (100 atoms): 316 s on 16 vCPUs (AMD EPYC).", "relaxations with a learned potential, and not DFT (100 atoms): 9 s on one shared H100.", "rev-vdW-DF2 relaxation of a slab, 3 runs (96 to 100 atoms): 55 to 164 s each on 16 vCPUs (AMD EPYC, Intel Xeon).", "rev-vdW-DF2 single point on a slab, with a search for lower electronic states, 3 runs (96 to 100 atoms): 24 to 677 s each on 16 vCPUs (AMD EPYC, Intel Xeon).", "r²SCAN+rVV10 single point on a slab, with a search for lower electronic states, 2 runs (96 to 100 atoms): 126 to 255 s each on 16 vCPUs (AMD EPYC, Intel Xeon).", "optB88-vdW single point on a slab, with a search for lower electronic states, 2 runs (96 to 100 atoms): 24 to 36 s each on 16 vCPUs (AMD EPYC).", "RPBE single point on a slab, with a search for lower electronic states, 2 runs (96 to 100 atoms): 22 to 143 s each on 16 vCPUs (AMD EPYC, Intel Xeon).", "rev-vdW-DF2 force constants of an adsorbate by finite differences in the DFT code (100 atoms): 720 s on 16 vCPUs (AMD EPYC)."]}